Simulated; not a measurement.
{"formula": "C21H15ClO", "space_group": "Cc", "property": "orbital make-up of the electronic states", "method": {"name": "r²SCAN+rVV10, with Löwdin's projections of the states", "program": "our DFT code", "known_error": "In our tests on 61 crystals, our DFT code and VASP agreed within 0.05 eV on a centre and 1 point on a share nine times in ten, but another choice of orbitals often changes a share by 10 to 60% of itself, and typically moves a centre by 0.1 eV, or by 0.3 for an early metal's d and 0.7 for a metal's p."}, "notes": ["Our DFT code projects the states on free atoms' orbitals, made orthogonal by Löwdin's method, and our own script averages over energy, so counts and shares are approximate.", "A shell's centre is the mean energy of the middle 80% of its filled states, over all its element's atoms, and its marks are the means around their 10% and 90% points. Its count includes its share of the bonds, so a formally empty shell has one too.", "What a shell has below the lowest energy that is counted, as in the 2s bands of N, O and F, is left out, so its count can be short.", "Energies are from the valence-band top, and states are counted down to −12 eV. A shell may have gaps between its marks, so its centre is a mean and needn't be a level. Weight in a distant band can pull a mark far out, and the centre too.", "The shares of the highest filled and the lowest empty state are means over any states that are degenerate with them. Those within 0.3 eV can differ, since a flatter band nearby can outweigh that state.", "The rest of the states lies in shells that aren't named, such as most elements' outer s, or in no orbital, as between the atoms.", "The remaining notes are on the crystal's structure and ground state.", "In a crystal of molecules, the gap in r²SCAN+rVV10 was typically 35 to 45% narrower than by G₀W₀ in our tests."], "structure": {"cell": {"a": 36.501, "b": 6.982, "c": 5.894, "beta": 92.64}, "sites": [["C", "4a", 0, 0.1625, 0], ["C", "4a", 0.0137, 0.334, 0.5881], ["C", "4a", 0.0354, 0.1679, 0.9238], ["C", "4a", 0.0431, 0.2515, 0.7148], ["C", "4a", 0.0806, 0.2524, 0.6304], ["C", "4a", 0.0876, 0.326, 0.4153], ["C", "4a", 0.1108, 0.1798, 0.7605], ["C", "4a", 0.1226, 0.3291, 0.336], ["C", "4a", 0.1459, 0.1842, 0.6823], ["C", "4a", 0.1527, 0.2591, 0.4672], ["C", "4a", 0.1885, 0.2599, 0.3709], ["C", "4a", 0.2209, 0.2166, 0.4763], ["C", "4a", 0.2544, 0.2141, 0.3462], ["C", "4a", 0.2904, 0.2287, 0.4735], ["C", "4a", 0.2936, 0.307, 0.6914], ["C", "4a", 0.322, 0.1721, 0.3667], ["C", "4a", 0.3278, 0.332, 0.7998], ["C", "4a", 0.3564, 0.193, 0.4742], ["C", "4a", 0.3588, 0.2745, 0.6902], ["C", "4a", 0.4711, 0.2588, 0.3693], ["C", "4a", 0.4783, 0.1711, 0.1644], ["H", "4a", 0.0179, 0.4043, 0.4279], ["H", "4a", 0.0572, 0.1034, 0.0287], ["H", "4a", 0.0654, 0.3816, 0.3065], ["H", "4a", 0.107, 0.1182, 0.9262], ["H", "4a", 0.1271, 0.3874, 0.1689], ["H", "4a", 0.1683, 0.1258, 0.7882], ["H", "4a", 0.189, 0.299, 0.1921], ["H", "4a", 0.2233, 0.1825, 0.6559], ["H", "4a", 0.2696, 0.3507, 0.7793], ["H", "4a", 0.3192, 0.1107, 0.198], ["H", "4a", 0.3303, 0.395, 0.9675], ["H", "4a", 0.3809, 0.1473, 0.3925], ["H", "4a", 0.4435, 0.2655, 0.4281], ["H", "4a", 0.4563, 0.1047, 0.0626], ["H", "4a", 0.495, 0.4046, 0.6614], ["O", "4a", 0.2531, 0.2027, 0.1376], ["Cl", "4a", 0.4014, 0.3043, 0.8287]], "relaxed_in": "r²SCAN+rVV10", "starting_structure": "a measured one from the Crystallography Open Database"}, "values": {"filled_shells": {"C 2p": {"electrons_per_atom": 2.8, "centre_eV": -4.67, "lower_mark_eV": -9.4, "upper_mark_eV": -1.0}, "H 1s": {"electrons_per_atom": 0.7, "centre_eV": -5.73, "lower_mark_eV": -9.8, "upper_mark_eV": -2.9}, "O 2p": {"electrons_per_atom": 4.6, "centre_eV": -2.95, "lower_mark_eV": -6.3, "upper_mark_eV": -0.4}, "Cl 3p": {"electrons_per_atom": 5.1, "centre_eV": -3.35, "lower_mark_eV": -6.7, "upper_mark_eV": -1.6}}, "shares_within_0.3_eV_of_the_valence_band_top_percent": {"C 2p": 90, "O 2p": 9, "the rest": 1}, "shares_within_0.3_eV_of_the_conduction_band_bottom_percent": {"C 2p": 83, "O 2p": 12, "Cl 3p": 1, "the rest": 3}, "shares_of_the_highest_filled_state_percent": {"C 2p": 89, "O 2p": 10, "the rest": 1}, "shares_of_the_lowest_empty_state_percent": {"C 2p": 84, "O 2p": 12, "Cl 3p": 1, "the rest": 3}}, "ground_state": {"method": "r²SCAN+rVV10", "program": "our DFT code", "energy_above_hull_meV_per_atom": 194, "magnetic_order": "none"}, "notes_on_the_results": {"notes": ["The remaining notes are on the crystal's structure and ground state.", "Its volume ends 7% smaller than in the measured structure from which it began. The calculation leaves out thermal and zero-point expansion."]}, "run_times": {"this_property": ["Our DFT code, r²SCAN+rVV10 single point with density of states (76 atoms, 80 k-points, 640-point k-mesh for the density of states): 12 min on 16 vCPUs (AMD EPYC)."]}}